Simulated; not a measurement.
{"formula": "Sr(VO)2(PO4)2", "space_group": "Fdd2", "property": "infrared spectrum", "method": {"name": "r²SCAN+U (U = 1 eV on V), from the harmonic vibrations at Γ and the Born charges, with those charges from Berry phases, and with the electronic permittivity in HSE06", "program": "dft", "known_error": "In our tests of r²SCAN on 200 measured infrared and Raman lines of 41 crystals, half of the frequencies were within 1.6% and nine in ten within 7%, soft ones worst, but no intensity was compared with a measurement; none of those tests was on a magnet."}, "notes": ["In our tests HSE06's electronic permittivity was 5% below the measured one in MnO, and 7 to 25% below PBEsol+U's in four oxides.", "By symmetry, the optical modes are 22A2, seen in Raman spectra alone; and 21A1 + 22B1 + 22B2, seen in both Raman and infrared spectra.", "Only a few kinds of bond are examined in naming a mode's motion, so it may also stretch others.", "The lines are at their harmonic, transverse frequencies. Stability away from Γ wasn't calculated. Intensities are areas, averaged over directions and for a mole of the formula as it's written. A relative one has the largest as 100, and is null where symmetry forbids the line. Brackets give the direction of the field that is absorbed. Only the main shares of the kinetic energy are given.", "The remaining notes are on the crystal's structure and ground state.", "r²SCAN+U can choose the wrong magnetic order, or give one to a crystal that really has none.", "A U can give moments to a compound with one d electron that really has none, as it does the metal SrVO₃, and VO₂, whose ions really pair."], "caution": "Some of these results are doubtful; see the notes after them.", "structure": {"cell": {"a": 11.894, "b": 15.987, "c": 7.257}, "sites": [["Sr", "8a", 0, 0, 0], ["V", "16b", 0.1108, 0.1185, 0.6052], ["P", "16b", 0.0001, 0.2094, 0.9949], ["O", "16b", 0.002, 0.084, 0.4934], ["O", "16b", 0.0102, 0.151, 0.8274], ["O", "16b", 0.0132, 0.3469, 0.6659], ["O", "16b", 0.103, 0.2324, 0.485], ["O", "16b", 0.1055, 0.2654, 0.0053]], "relaxed_in": "r²SCAN+U (U = 1 eV on V)", "starting_structure": "a measured one from the Crystallography Open Database"}, "values": {"infrared_active_lines": 65, "strongest_line_cm-1": 810, "its_intensity_km_per_mol": 2178, "total_intensity_km_per_mol": 14919, "highest_polar_longitudinal_frequency_cm-1": 1145, "lines": [{"frequency_cm-1": 88, "symmetry": "B2 (∥ b)", "relative_intensity": 0, "raman_active": true, "kinetic_energy": "Sr 72%, O 21%"}, {"frequency_cm-1": 93, "symmetry": "A2", "relative_intensity": null, "raman_active": true, "kinetic_energy": "Sr 49%, O 35%, P 16%"}, {"frequency_cm-1": 97, "symmetry": "B1 (∥ a)", "relative_intensity": 2, "raman_active": true, "kinetic_energy": "Sr 40%, O 38%, V 20%"}, {"frequency_cm-1": 103, "symmetry": "A1 (∥ c)", "relative_intensity": 0, "raman_active": true, "kinetic_energy": "V 41%, O 31%, Sr 26%"}, {"frequency_cm-1": 113, "symmetry": "B1 (∥ a)", "relative_intensity": 0, "raman_active": true, "kinetic_energy": "Sr 98%"}, {"frequency_cm-1": 113, "symmetry": "B2 (∥ b)", "relative_intensity": 4, "raman_active": true, "kinetic_energy": "Sr 75%"}, {"frequency_cm-1": 142, "symmetry": "A1 (∥ c)", "relative_intensity": 4, "raman_active": true, "kinetic_energy": "O 49%, Sr 27%"}, {"frequency_cm-1": 143, "symmetry": "B1 (∥ a)", "relative_intensity": 1, "raman_active": true, "kinetic_energy": "O 55%, V 20%"}, {"frequency_cm-1": 168, "symmetry": "A2", "relative_intensity": null, "raman_active": true, "kinetic_energy": "O 70%, V 18%"}, {"frequency_cm-1": 175, "symmetry": "A2", "relative_intensity": null, "raman_active": true, "kinetic_energy": "O 53%, Sr 29%"}, {"frequency_cm-1": 187, "symmetry": "B1 (∥ a)", "relative_intensity": 0, "raman_active": true, "kinetic_energy": "V 67%, O 25%"}, {"frequency_cm-1": 189, "symmetry": "B2 (∥ b)", "relative_intensity": 0, "raman_active": true, "kinetic_energy": "O 91%"}, {"frequency_cm-1": 193, "symmetry": "B2 (∥ b)", "relative_intensity": 0, "raman_active": true, "kinetic_energy": "O 78%"}, {"frequency_cm-1": 202, "symmetry": "A1 (∥ c)", "relative_intensity": 0, "raman_active": true, "kinetic_energy": "O 83%, P 16%"}, {"frequency_cm-1": 209, "symmetry": "A2", "relative_intensity": null, "raman_active": true, "kinetic_energy": "O 54%, V 28%, P 17%"}, {"frequency_cm-1": 211, "symmetry": "B1 (∥ a)", "relative_intensity": 1, "raman_active": true, "kinetic_energy": "O 81%"}, {"frequency_cm-1": 213, "symmetry": "B2 (∥ b)", "relative_intensity": 2, "raman_active": true, "kinetic_energy": "O 52%, V 39%"}, {"frequency_cm-1": 216, "symmetry": "A1 (∥ c)", "relative_intensity": 0, "raman_active": true, "kinetic_energy": "V 56%, O 21%"}, {"frequency_cm-1": 220, "symmetry": "A2", "relative_intensity": null, "raman_active": true, "kinetic_energy": "O 76%, P 19%"}, {"frequency_cm-1": 228, "symmetry": "A1 (∥ c)", "relative_intensity": 1, "raman_active": true, "kinetic_energy": "O 85%"}, {"frequency_cm-1": 234, "symmetry": "B2 (∥ b)", "relative_intensity": 0, "raman_active": true, "kinetic_energy": "O 76%, P 16%"}, {"frequency_cm-1": 234, "symmetry": "B1 (∥ a)", "relative_intensity": 0, "raman_active": true, "kinetic_energy": "O 78%"}, {"frequency_cm-1": 253, "symmetry": "A2", "relative_intensity": null, "raman_active": true, "kinetic_energy": "O 76%"}, {"frequency_cm-1": 255, "symmetry": "B2 (∥ b)", "relative_intensity": 11, "raman_active": true, "kinetic_energy": "V 64%, O 30%"}, {"frequency_cm-1": 259, "symmetry": "A2", "relative_intensity": null, "raman_active": true, "kinetic_energy": "O 49%, V 48%"}, {"frequency_cm-1": 260, "symmetry": "A1 (∥ c)", "relative_intensity": 0, "raman_active": true, "kinetic_energy": "O 86%"}, {"frequency_cm-1": 271, "symmetry": "B1 (∥ a)", "relative_intensity": 26, "raman_active": true, "kinetic_energy": "O 55%, V 34%"}, {"frequency_cm-1": 274, "symmetry": "B2 (∥ b)", "relative_intensity": 3, "raman_active": true, "kinetic_energy": "O 78%"}, {"frequency_cm-1": 276, "symmetry": "A1 (∥ c)", "relative_intensity": 3, "raman_active": true, "kinetic_energy": "O 65%, V 24%"}, {"frequency_cm-1": 282, "symmetry": "B1 (∥ a)", "relative_intensity": 1, "raman_active": true, "kinetic_energy": "O 76%"}, {"frequency_cm-1": 289, "symmetry": "A2", "relative_intensity": null, "raman_active": true, "kinetic_energy": "O 64%, V 28%"}, {"frequency_cm-1": 290, "symmetry": "A1 (∥ c)", "relative_intensity": 0, "raman_active": true, "kinetic_energy": "O 55%, V 30%"}, {"frequency_cm-1": 291, "symmetry": "B1 (∥ a)", "relative_intensity": 9, "raman_active": true, "kinetic_energy": "O 57%, V 38%"}, {"frequency_cm-1": 293, "symmetry": "A1 (∥ c)", "relative_intensity": 17, "raman_active": true, "kinetic_energy": "O 63%, V 36%"}, {"frequency_cm-1": 298, "symmetry": "A2", "relative_intensity": null, "raman_active": true, "kinetic_energy": "O 87%"}, {"frequency_cm-1": 304, "symmetry": "B2 (∥ b)", "relative_intensity": 2, "raman_active": true, "kinetic_energy": "O 76%"}, {"frequency_cm-1": 306, "symmetry": "B1 (∥ a)", "relative_intensity": 7, "raman_active": true, "kinetic_energy": "O 72%, V 15%"}, {"frequency_cm-1": 319, "symmetry": "B1 (∥ a)", "relative_intensity": 1, "raman_active": true, "kinetic_energy": "O 85%"}, {"frequency_cm-1": 329, "symmetry": "A2", "relative_intensity": null, "raman_active": true, "kinetic_energy": "V 73%, O 27%"}, {"frequency_cm-1": 332, "symmetry": "B2 (∥ b)", "relative_intensity": 13, "raman_active": true, "kinetic_energy": "O 76%, V 21%"}, {"frequency_cm-1": 334, "symmetry": "A1 (∥ c)", "relative_intensity": 12, "raman_active": true, "kinetic_energy": "O 91%"}, {"frequency_cm-1": 338, "symmetry": "B1 (∥ a)", "relative_intensity": 3, "raman_active": true, "kinetic_energy": "O 71%, V 17%"}, {"frequency_cm-1": 346, "symmetry": "A2", "relative_intensity": null, "raman_active": true, "kinetic_energy": "O 81%"}, {"frequency_cm-1": 356, "symmetry": "B2 (∥ b)", "relative_intensity": 21, "raman_active": true, "kinetic_energy": "O 71%, V 28%"}, {"frequency_cm-1": 358, "symmetry": "A1 (∥ c)", "relative_intensity": 21, "raman_active": true, "kinetic_energy": "O 64%, V 27%"}, {"frequency_cm-1": 415, "symmetry": "B1 (∥ a)", "relative_intensity": 0, "raman_active": true, "kinetic_energy": "O 96%"}, {"frequency_cm-1": 418, "symmetry": "A2", "relative_intensity": null, "raman_active": true, "kinetic_energy": "O 80%, V 19%"}, {"frequency_cm-1": 425, "symmetry": "B2 (∥ b)", "relative_intensity": 6, "raman_active": true, "kinetic_energy": "O 77%, V 19%"}, {"frequency_cm-1": 434, "symmetry": "B2 (∥ b)", "relative_intensity": 3, "raman_active": true, "kinetic_energy": "O 56%, V 34%"}, {"frequency_cm-1": 448, "symmetry": "A1 (∥ c)", "relative_intensity": 0, "raman_active": true, "kinetic_energy": "O 95%"}, {"frequency_cm-1": 453, "symmetry": "A2", "relative_intensity": null, "raman_active": true, "kinetic_energy": "O 89%"}, {"frequency_cm-1": 479, "symmetry": "A1 (∥ c)", "relative_intensity": 0, "raman_active": true, "kinetic_energy": "O 93%"}, {"frequency_cm-1": 486, "symmetry": "B2 (∥ b)", "relative_intensity": 6, "raman_active": true, "kinetic_energy": "O 91%"}, {"frequency_cm-1": 496, "symmetry": "B1 (∥ a)", "relative_intensity": 1, "raman_active": true, "kinetic_energy": "O 89%"}, {"frequency_cm-1": 515, "symmetry": "A2", "relative_intensity": null, "raman_active": true, "kinetic_energy": "O 87%"}, {"frequency_cm-1": 534, "symmetry": "A2", "relative_intensity": null, "raman_active": true, "kinetic_energy": "O 72%, P 28%"}, {"frequency_cm-1": 539, "symmetry": "A1 (∥ c)", "relative_intensity": 12, "raman_active": true, "kinetic_energy": "O 70%, P 28%"}, {"frequency_cm-1": 566, "symmetry": "B2 (∥ b)", "relative_intensity": 0, "raman_active": true, "kinetic_energy": "O 75%, P 24%"}, {"frequency_cm-1": 576, "symmetry": "B1 (∥ a)", "relative_intensity": 3, "raman_active": true, "kinetic_energy": "O 72%, P 22%"}, {"frequency_cm-1": 591, "symmetry": "A1 (∥ c)", "relative_intensity": 5, "raman_active": true, "kinetic_energy": "O 73%, P 21%"}, {"frequency_cm-1": 593, "symmetry": "A2", "relative_intensity": null, "raman_active": true, "kinetic_energy": "O 72%, P 25%"}, {"frequency_cm-1": 594, "symmetry": "B2 (∥ b)", "relative_intensity": 13, "raman_active": true, "kinetic_energy": "O 71%, P 24%"}, {"frequency_cm-1": 603, "symmetry": "B1 (∥ a)", "relative_intensity": 0, "raman_active": true, "kinetic_energy": "O 81%, P 18%"}, {"frequency_cm-1": 609, "symmetry": "A2", "relative_intensity": null, "raman_active": true, "kinetic_energy": "O 73%, P 24%"}, {"frequency_cm-1": 612, "symmetry": "A1 (∥ c)", "relative_intensity": 0, "raman_active": true, "kinetic_energy": "O 79%, P 21%"}, {"frequency_cm-1": 614, "symmetry": "B2 (∥ b)", "relative_intensity": 1, "raman_active": true, "kinetic_energy": "O 79%, P 20%"}, {"frequency_cm-1": 617, "symmetry": "B1 (∥ a)", "relative_intensity": 5, "raman_active": true, "kinetic_energy": "O 75%, P 19%"}, {"frequency_cm-1": 810, "symmetry": "B1 (∥ a)", "relative_intensity": 100, "raman_active": true, "kinetic_energy": "O 80%, V 19%", "motion": "stretches V–O"}, {"frequency_cm-1": 821, "symmetry": "A1 (∥ c)", "relative_intensity": 37, "raman_active": true, "kinetic_energy": "O 81%, V 19%", "motion": "stretches V–O"}, {"frequency_cm-1": 963, "symmetry": "B2 (∥ b)", "relative_intensity": 2, "raman_active": true, "kinetic_energy": "O 78%", "motion": "stretches V–O and P–O"}, {"frequency_cm-1": 966, "symmetry": "A1 (∥ c)", "relative_intensity": 44, "raman_active": true, "kinetic_energy": "O 61%, P 38%", "motion": "stretches P–O"}, {"frequency_cm-1": 968, "symmetry": "A2", "relative_intensity": null, "raman_active": true, "kinetic_energy": "O 70%, V 17%", "motion": "stretches V–O and P–O"}, {"frequency_cm-1": 971, "symmetry": "B1 (∥ a)", "relative_intensity": 0, "raman_active": true, "kinetic_energy": "O 99%", "motion": "stretches P–O"}, {"frequency_cm-1": 972, "symmetry": "A2", "relative_intensity": null, "raman_active": true, "kinetic_energy": "O 96%", "motion": "stretches P–O"}, {"frequency_cm-1": 975, "symmetry": "B2 (∥ b)", "relative_intensity": 11, "raman_active": true, "kinetic_energy": "O 88%", "motion": "stretches P–O"}, {"frequency_cm-1": 984, "symmetry": "A1 (∥ c)", "relative_intensity": 0, "raman_active": true, "kinetic_energy": "O 98%", "motion": "stretches P–O"}, {"frequency_cm-1": 991, "symmetry": "B1 (∥ a)", "relative_intensity": 63, "raman_active": true, "kinetic_energy": "O 59%, P 40%", "motion": "stretches P–O"}, {"frequency_cm-1": 998, "symmetry": "B2 (∥ b)", "relative_intensity": 15, "raman_active": true, "kinetic_energy": "O 59%, P 41%", "motion": "stretches P–O"}, {"frequency_cm-1": 1011, "symmetry": "A2", "relative_intensity": null, "raman_active": true, "kinetic_energy": "O 60%, P 40%", "motion": "stretches P–O"}, {"frequency_cm-1": 1019, "symmetry": "A1 (∥ c)", "relative_intensity": 11, "raman_active": true, "kinetic_energy": "O 59%, P 41%", "motion": "stretches P–O"}, {"frequency_cm-1": 1021, "symmetry": "B2 (∥ b)", "relative_intensity": 97, "raman_active": true, "kinetic_energy": "O 61%, P 37%", "motion": "stretches P–O"}, {"frequency_cm-1": 1023, "symmetry": "B1 (∥ a)", "relative_intensity": 23, "raman_active": true, "kinetic_energy": "O 56%, P 44%", "motion": "stretches P–O"}, {"frequency_cm-1": 1037, "symmetry": "A1 (∥ c)", "relative_intensity": 54, "raman_active": true, "kinetic_energy": "O 59%, P 41%", "motion": "stretches P–O"}, {"frequency_cm-1": 1045, "symmetry": "A2", "relative_intensity": null, "raman_active": true, "kinetic_energy": "O 61%, P 38%", "motion": "stretches P–O"}, {"frequency_cm-1": 1072, "symmetry": "A2", "relative_intensity": null, "raman_active": true, "kinetic_energy": "O 71%, P 24%", "motion": "stretches P–O"}, {"frequency_cm-1": 1092, "symmetry": "B2 (∥ b)", "relative_intensity": 0, "raman_active": true, "kinetic_energy": "O 66%, P 31%", "motion": "stretches P–O"}, {"frequency_cm-1": 1127, "symmetry": "B1 (∥ a)", "relative_intensity": 0, "raman_active": true, "kinetic_energy": "O 59%, P 41%", "motion": "stretches P–O"}]}, "ground_state": {"method": "r²SCAN+U", "program": "dft", "energy_above_hull_meV_per_atom": 0, "magnetic_order": "ferromagnetic", "kind_of_order_is_decided_in_this_method": false}, "notes_on_the_results": {"notes": ["The second strongest line, at 1021 cm⁻¹, is 97% as strong as the strongest, so a small error could make them change places.", "The Born charges, as means over directions and each element's atoms, are 2.63 for Sr, 4.42 for V, 4.04 for P and −1.95 for O. A line's dipole needn't follow from the mean Born charges, since their principal values run from 3.50 to 5.83 for V, from 3.08 to 4.56 for P and from −4.17 to −0.76 for O.", "The remaining notes are on the crystal's structure and ground state.", "The magnetic order is undecided, since the lowest states are too close to rank with confidence.", "The gap depends on the order: in r²SCAN+U and on the same k-points, another state, with opposed spins and no net moment, has a gap that is 0.12 eV wider."]}, "run_times": {"this_property": ["r²SCAN+U finite-difference Γ-point phonons with their ground state (30 atoms, 48 k-points, spin-polarised): 46 min on 16 vCPUs (AMD EPYC).", "r²SCAN+U single point with Berry-phase polarisation, 46 runs (30 atoms, 5×5×5 k-mesh, spin-polarised): 2.3 to 7.0 min each on 16 vCPUs, summing to 3.7 h.", "HSE06 single point (30 atoms, 16 k-points, spin-polarised): 4.5 min on 16 vCPUs (AMD EPYC).", "HSE06 DFPT permittivity and Born charges with their ground state (30 atoms, 16 k-points, spin-polarised): 22 min on 32 vCPUs (AMD EPYC).", "Together these used 84 vCPU-hours."]}}